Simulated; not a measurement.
{"formula": "Nb2RuB2", "space_group": "P4/mnc", "property": "Mössbauer parameters", "of": {"nucleus": "99Ru"}, "method": {"name": "r²SCAN", "program": "dft", "known_error": "In our tests its isomer shifts missed 11 measured ones by 0.06 mm/s on average, of a range of 1.9."}, "notes": ["The parameters are for atoms at rest. Velocities are for the γ ray of 89.4 keV. The coupling is eQVzz, for the excited level's tabulated quadrupole moment Q of +231 mb (Stone, IAEA, INDC(NDS)-0833, 2021).", "The isomer shift is against Ru metal, from the density at the nucleus by a straight line that is fitted to the measured shifts of 11 sites. Four of those are complex ions, which we calculated in salts of our own choice. We haven't compared this nucleus's calculated couplings with measured ones."], "values": {"sites": {"Ru": {"isomer_shift_mm_per_s": -0.04, "quadrupole_coupling_mm_per_s": -0.2, "Vzz_1e21_V_per_m2": -2.62, "asymmetry": 0, "Vzz_axis": "along c"}}}, "structure": {"cell": {"a": 5.899, "c": 6.811}, "sites": [["Nb", "8h", 0.1667, 0.313, 0], ["Ru", "4e", 0, 0, 0.2792], ["B", "8g", 0.1122, 0.6122, 0.25]], "relaxed_in": "r²SCAN", "starting_structure": "a calculated one from the Open Quantum Materials Database"}, "ground_state": {"method": "r²SCAN", "program": "dft", "energy_above_hull_meV_per_atom": 33, "magnetic_order": "none"}, "notes_on_the_results": {"notes": ["By Löwdin's projections, Ru's d orbitals hold 7.14 electrons, and dxy + dx²−y² − (dxz + dyz)/2 − dz² is −0.21, with z along the axis of Vzz. These counts move charge from anions to cations, so they compare only between sites with like neighbours, and to about 0.03 electron. A positive imbalance makes Vzz more positive, but uneven p orbitals, which aren't counted, often outweigh it."]}, "run_times": {"this_property": ["r²SCAN single point with electric field gradients, 2 runs (20 atoms): 6 s (360 k-points) and 10 s (768 k-points) on 16 vCPUs (AMD EPYC).", "r²SCAN single point (20 atoms, 360 k-points): 11 s on 16 vCPUs (AMD EPYC).", "Together these used 7.2 vCPU-minutes."]}}